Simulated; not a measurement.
{"formula": "C6H15ClN4O2", "space_group": "P1", "property": "spin–orbit splittings at the band edges", "method": {"name": "r²SCAN with spin–orbit coupling", "program": "dft", "known_error": "In our tests on 11 semiconductors with no atom heavier than tellurium, r²SCAN's split-off energies were typically 5% under the measured ones (in Carrier and Wei, arXiv:cond-mat/0403409), while its gaps are usually too narrow, and its spin splittings have had only one test against measurement (Sakano et al., arXiv:1205.3005)."}, "notes": ["The bands, and so the gap, were made self-consistent with spin–orbit coupling, with no atom moved.", "Coordinates of k are in the reciprocal axes of the conventional cell.", "The remaining notes are on the crystal's structure and ground state.", "In a crystal of molecules, the gap in r²SCAN+rVV10 was typically 35 to 45% narrower than by G₀W₀ in our tests."], "values": {"r²SCAN_gap_without_the_coupling_eV": 5.43, "r²SCAN_gap_with_the_coupling_eV": 5.42, "valence_top_at": "near k = (−0.33, 0.5, 0.33)", "conduction_bottom_at": "near k = (0.21, 0.17, −0.33)", "valence_spin_splitting_meV": 14, "conduction_spin_splitting_meV": 0}, "structure": {"cell": {"a": 5.024, "b": 9.348, "c": 10.146, "alpha": 87.23, "beta": 77.85, "gamma": 89.04}, "sites": [["C", "1a", 0, 0, 0], ["C", "1a", 0.0036, 0.0824, 0.2324], ["C", "1a", 0.1193, 0.4995, 0.7937], ["C", "1a", 0.1464, 0.4992, 0.6419], ["C", "1a", 0.3532, 0.61, 0.5718], ["C", "1a", 0.404, 0.6164, 0.4182], ["C", "1a", 0.5186, 0.4743, 0.3613], ["C", "1a", 0.6815, 0.9787, 0.4391], ["C", "1a", 0.8162, 0.3894, 0.9926], ["C", "1a", 0.8251, 0.1141, 0.3693], ["C", "1a", 0.8535, -0.0016, 0.1468], ["C", "1a", 0.902, 0.8904, 0.7996], ["H", "1a", 0.009, 0.1094, 0.9554], ["H", "1a", 0.0126, 0.574, 0.3816], ["H", "1a", 0.0726, 0.185, 0.1806], ["H", "1a", 0.0799, 0.2705, 0.4118], ["H", "1a", 0.0834, 0.6086, 0.8284], ["H", "1a", 0.099, 0.5222, 0.0422], ["H", "1a", 0.0633, 0.7483, 0.41], ["H", "1a", 0.1654, 0.1041, 0.4572], ["H", "1a", 0.1557, 0.9362, 0.6179], ["H", "1a", 0.1838, 0.0223, 0.2486], ["H", "1a", 0.2084, 0.9589, 0.9909], ["H", "1a", 0.2106, 0.3919, 0.6087], ["H", "1a", 0.2122, 0.6762, 0.2632], ["H", "1a", 0.2287, 0.028, 0.7491], ["H", "1a", 0.3088, 0.4595, 0.8199], ["H", "1a", 0.292, 0.7166, 0.6071], ["H", "1a", 0.4958, 0.2692, 0.9783], ["H", "1a", 0.5496, 0.5863, 0.5986], ["H", "1a", 0.5524, 0.7005, 0.3802], ["H", "1a", 0.5023, 0.3221, 0.1405], ["H", "1a", 0.5816, 0.7606, 0.8161], ["H", "1a", 0.6485, 0.0422, 0.1524], ["H", "1a", 0.6731, 0.1958, 0.3585], ["H", "1a", 0.6932, 0.8496, 0.9876], ["H", "1a", 0.7391, 0.8156, 0.6509], ["H", "1a", 0.7907, 0.3531, 0.8021], ["H", "1a", 0.8306, 0.8868, 0.1857], ["H", "1a", 0.8887, 0.4334, 0.1766], ["H", "1a", 0.8878, 0.188, 0.5506], ["H", "1a", 0.947, 0.5217, 0.6177], ["O", "1a", 0.3661, 0.3936, 0.3157], ["O", "1a", 0.4313, 0.9685, 0.4444], ["O", "1a", 0.7641, 0.449, 0.3653], ["O", "1a", 0.8298, 0.8844, 0.4815], ["N", "1a", 0.0022, 0.1733, 0.4542], ["N", "1a", 0.1129, 0.9535, 0.718], ["N", "1a", 0.155, 0.6565, 0.3675], ["N", "1a", 0.603, 0.3041, 0.0443], ["N", "1a", 0.7486, 0.7984, 0.7502], ["N", "1a", 0.8462, 0.9108, 0.9307], ["N", "1a", 0.8924, 0.4099, 0.8597], ["N", "1a", 0.9562, 0.4451, 0.0747], ["Cl", "1a", 0.3837, 0.6934, 0.0573], ["Cl", "1a", 0.5511, 0.1999, 0.7243]], "relaxed_in": "r²SCAN+rVV10", "starting_structure": "a measured one from the Crystallography Open Database"}, "ground_state": {"method": "r²SCAN+rVV10", "program": "dft", "energy_above_hull_meV_per_atom": 85, "magnetic_order": "none"}, "notes_on_the_results": {"notes": ["Without the coupling, neither edge is a threefold level that lies clear of the other bands, so no split-off energy is given.", "Spins at the valence edge: the band's two branches lie 14 meV apart, with their spins roughly along [3 1 −3]. The edge is a valley away from the k-points at which time reversal makes them meet, so it has no linear coefficient.", "Spins at the conduction edge: the band's two branches lie within 1 meV of each other. The edge is a valley away from the k-points at which time reversal makes them meet, so it has no linear coefficient."]}, "run_times": {"this_property": ["r²SCAN single point, 2 runs (56 atoms): 10 s (24 k-points) and 23 s (84 k-points) on 16 vCPUs (AMD EPYC).", "r²SCAN single point with band energies, 3 runs (56 atoms, 24 k-points): from 15 s (bands at 15 k-points) to 50 s (bands at 114 k-points) on 16 vCPUs (AMD EPYC), summing to 92 s.", "r²SCAN+SOC single point with band energies (56 atoms, 24 k-points, with a search for the band edges over many further k-points): 1.8 min on 16 vCPUs (AMD EPYC).", "Together these used 61 vCPU-minutes."]}}